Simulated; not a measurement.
{"formula": "Ca4Mg[B4O6(OH)6](CO3)2", "space_group": "C2/m", "property": "electric field gradients and quadrupole couplings", "method": {"name": "r²SCAN+rVV10", "program": "dft", "known_error": "In our tests on 74 crystals, 83 quadrupole couplings of various elements lay typically 10% from the measured ones, and within 25% four times in five, though small ones can be far off."}, "notes": ["The gradients are for atoms at rest. Vzz is the tensor's principal value of largest size. A coupling is the size of eQVzz/h, for the isotope's tabulated quadrupole moment Q (Stone, IAEA, INDC(NDS)-0833, 2021). A site's number counts its element's sites in the structure's order.", "Our tests had no ²H. Where water or a CH₃, NH₃ or NH₄ group turns, a measured coupling is an average, and can be far smaller.", "The remaining notes are on the crystal's structure and ground state.", "The gap in r²SCAN+rVV10 is typically 20 to 30% too narrow, by our tests."], "caution": "Some of these results are doubtful; see the notes after them.", "structure": {"cell": {"a": 17.286, "b": 8.53, "c": 4.447, "beta": 101.37}, "sites": [["Ca", "8j", 0.1569, 0.2332, 0.1442], ["Mg", "2a", 0, 0, 0], ["H", "4i", 0.2181, 0, 0.6795], ["H", "8j", 0.0073, 0.3968, 0.2105], ["B", "4h", 0, 0.2288, 0.5], ["B", "4i", 0.099, 0, 0.6141], ["C", "4i", 0.3101, 0, 0.2546], ["O", "4i", 0.1025, 0, 0.303], ["O", "4i", 0.1803, 0, 0.8139], ["O", "4i", 0.3532, 0, 0.0503], ["O", "8j", 0.0455, 0.3271, 0.3255], ["O", "8j", 0.0569, 0.138, 0.7189], ["O", "8j", 0.2128, 0.3679, 0.6491]], "relaxed_in": "r²SCAN+rVV10", "starting_structure": "a measured one from the Crystallography Open Database"}, "values": {"sites": {"Ca": {"Vzz_1e21_V_per_m2": -2.15, "asymmetry": 0.82, "isotope": "43Ca", "quadrupole_coupling_size_MHz": 2.12, "highest_NQR_line_MHz": 0.421}, "Mg": {"Vzz_1e21_V_per_m2": 2.16, "asymmetry": 0.85, "isotope": "25Mg", "quadrupole_coupling_size_MHz": 10.4, "highest_NQR_line_MHz": 2.82}, "H1": {"Vzz_1e21_V_per_m2": 4.05, "asymmetry": 0.07, "isotope": "2H", "quadrupole_coupling_size_MHz": 0.28, "highest_NQR_line_MHz": 0.215}, "H2": {"Vzz_1e21_V_per_m2": 4.67, "asymmetry": 0.08, "isotope": "2H", "quadrupole_coupling_size_MHz": 0.323, "highest_NQR_line_MHz": 0.248}, "B1": {"Vzz_1e21_V_per_m2": -0.077, "asymmetry": 0.95, "Vzz_axis": "at 32° to its shortest bond (to O)", "isotope": "11B", "quadrupole_coupling_size_MHz": 0.075, "highest_NQR_line_MHz": 0.043}, "B2": {"Vzz_1e21_V_per_m2": -0.81, "asymmetry": 0.02, "Vzz_axis": "towards a neighbouring O", "isotope": "11B", "quadrupole_coupling_size_MHz": 0.79, "highest_NQR_line_MHz": 0.395}, "C": {"Vzz_1e21_V_per_m2": 3.25, "asymmetry": 0.1}, "O1": {"Vzz_1e21_V_per_m2": 5.86, "asymmetry": 0.0, "isotope": "17O", "quadrupole_coupling_size_MHz": 3.63, "highest_NQR_line_MHz": 1.09}, "O2": {"Vzz_1e21_V_per_m2": 12.4, "asymmetry": 0.56, "isotope": "17O", "quadrupole_coupling_size_MHz": 7.65, "highest_NQR_line_MHz": 2.18}, "O3": {"Vzz_1e21_V_per_m2": 11.3, "asymmetry": 0.97, "isotope": "17O", "quadrupole_coupling_size_MHz": 6.98, "highest_NQR_line_MHz": 1.85}, "O4": {"Vzz_1e21_V_per_m2": 14.0, "asymmetry": 0.85, "isotope": "17O", "quadrupole_coupling_size_MHz": 8.65, "highest_NQR_line_MHz": 2.35}, "O5": {"Vzz_1e21_V_per_m2": 7.97, "asymmetry": 0.77, "isotope": "17O", "quadrupole_coupling_size_MHz": 4.94, "highest_NQR_line_MHz": 1.36}, "O6": {"Vzz_1e21_V_per_m2": 12.1, "asymmetry": 0.81, "isotope": "17O", "quadrupole_coupling_size_MHz": 7.48, "highest_NQR_line_MHz": 2.04}}}, "ground_state": {"method": "r²SCAN+rVV10", "program": "dft", "energy_above_hull_meV_per_atom": 32, "magnetic_order": "none"}, "notes_on_the_results": {"notes": ["By Löwdin's projections, B1's p orbital along the axis of Vzz holds 0.60 electrons, and the two across it 0.59 each on average; B2's p orbital along the axis of Vzz holds 0.62 electrons, and the two across it 0.59 each on average. These counts move charge from anions to cations, so they compare only between sites with like neighbours, and to about 0.03 electron. In our tests an imbalance of under 0.2 electron followed the gradient poorly.", "Where the asymmetry is near 1, Vzz's sign and axis say little."]}, "run_times": {"this_property": ["r²SCAN+rVV10 single point with electric field gradients (35 atoms, 135 k-points): 16 s on 16 vCPUs (AMD EPYC).", "r²SCAN+rVV10 single point (35 atoms, 135 k-points): 16 s on 16 vCPUs (AMD EPYC).", "Together these used 8.5 vCPU-minutes."]}}